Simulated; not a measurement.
{"formula": "ErMn4Al8", "space_group": "I4/mmm", "property": "surface energy and work function", "of": {"face": "(1 1 0)", "terminations": ["2 Mn, with 2 Al at 0.99 Å beneath it as cut", "2 Al, with 2 Al at 0.76 Å and ErMn2 at 2.14 Å beneath it as cut"]}, "method": {"name": "r²SCAN on a slab", "program": "our DFT code", "known_error": "In our r²SCAN tests on four faces of Fe and Ni, work functions were 0.25 to 1.0 eV too low, and Fe's mean surface energy matched measurement; other magnets' are untested."}, "notes": ["The slab was started in the crystal's magnetic order, and no other was tried at the face.", "The surface stress is rough: in our test on one face of a metal, it went from 0.8 to 1.9 N/m with the mesh and the thickness.", "The moments are sizes, for each element's outermost atoms, however deep those lie. Each is within a sphere whose radius is about 0.4 of its atom's shortest bond, so a change in that bond at the face changes the value by that alone.", "The cut breaks 31.4 Al–Al (2.81 to 3.22 Å), 25.1 Mn–Al (2.57 to 2.68 Å) and 6.3 Er–Mn (3.38 Å) bonds per nm², for the two new faces together.", "The slab's two sides differ, so its energy and stress are their means, and any pair of numbers is in the order of the terminations.", "The slab is bare and stoichiometric. A learned potential (PET-OMat) chose its cut and starting positions, from which r²SCAN relaxed it, with its middle held. A reconstruction may have been missed, and no other thickness was tried.", "The remaining notes are on the crystal's structure and ground state.", "Er is calculated as trivalent, with its 4f electrons held in the core, so their moment and levels are left out. Its PAW file is pslibrary's, regenerated with an added f projector that was set by agreement with VASP.", "A non-collinear magnetic order, of which none was calculated, may be lower.", "r²SCAN can give a metal moments that are too large, or that the real one lacks, and can choose the wrong order."], "caution": "The crystal's structure or ground state is in some doubt; see the notes after the results.", "values": {"mean_surface_energy_J_per_m2": 1.78, "work_function_eV": [4.31, 4.39], "mean_tensile_surface_stress_averaged_over_directions_N_per_m": 0.8, "outer_atoms_move_out_from_slab_middle_A": [{"Mn": 0.12}, {"Al": 0.04}], "moment_within_spheres_of_topmost_atoms_μB": [{"Mn": 3.84}, {"Mn": 2.92}], "their_moment_within_spheres_in_the_crystal_μB": [{"Mn": 2.71}, {"Mn": 2.71}]}, "structure": {"cell": {"a": 8.864, "c": 5.077}, "sites": [["Er", "2a", 0, 0, 0], ["Mn", "8f", 0.25, 0.25, 0.25], ["Al", "8i", 0.3414, 0, 0], ["Al", "8j", 0.2795, 0.5, 0]], "relaxed_in": "r²SCAN", "starting_structure": "a calculated one from the Materials Project", "slab": {"atoms": 52, "thickness_A": 12.5, "surface_cell": {"a": 5.08, "b": 12.54, "gamma": 90.0}}}, "ground_state": {"method": "r²SCAN", "program": "our DFT code", "energy_above_hull_meV_per_atom": 0, "magnetic_order_without_4f_moments": "antiferromagnetic"}, "notes_on_the_results": {"notes": ["Another cut of this face gives 1.79 J/m².", "The remaining notes are on the crystal's structure and ground state.", "Against the structure on which the magnetic orders were first compared, the lowest one's relaxation strains the crystal by up to 2.4% and shifts atoms by up to 0.04 Å."]}, "run_times": {"this_property": ["The learned potential PET-OMat, first guess at the structure, which DFT may not use (26 atoms): 12 s on 4 vCPUs (AMD EPYC).", "The learned potential PET-OMat, screening and relaxations of candidate slabs, 4 runs: from 36 s (at most 96 atoms, 1 face) to 3.5 min (at most 191 atoms, 6 faces) on 16 vCPUs (AMD EPYC), summing to 7.0 min.", "Our DFT code, r²SCAN relaxation in a fixed cell, 5 runs (spin-polarised, cell with vacuum): from 1.9 min (52 atoms, 24 k-points, 5 steps) to 6.9 min (78 atoms, 20 k-points, 5 steps) on 16 vCPUs (AMD EPYC), summing to 20 min.", "Our DFT code, r²SCAN single point, 8 runs (spin-polarised): from 62 s (26 atoms, 616 k-points) to 11 min (78 atoms, 42 k-points, cell with vacuum) on 16 vCPUs (AMD EPYC), summing to 28 min.", "Together these used 15 vCPU-hours.", "These runs were for 5 cuts of its faces together."]}}